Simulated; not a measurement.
{"formula": "LuFe2O4", "space_group": "Pm", "property": "refractive index and optical absorption", "method": {"name": "r²SCAN+U by independent particles, moved to HSE06's gap, without excitons, local fields, phonons or spin–orbit coupling", "program": "dft", "known_error": "We have no test on magnets, and in our tests on 54 other crystals with direct gaps over 1.2 eV, it missed the refractive index measured below the gap by 3% on average."}, "notes": ["Those differ slightly, which adds to the error of any difference between the runs, and can by itself fail a check.", "In a magnet one shift for all transitions is crude, and those within an ion's own shell, which colour many such crystals, are missing. Its magnetic order, with its orbitals, has less symmetry than the given structure, and so adds to any difference between polarisations. Domains, or warmth, would average that part out.", "r²SCAN puts lutetium's filled 4f level too high, so it may form the valence top here or mix into it, where a real crystal's doesn't.", "The onsets share the error of HSE06's gap. In our tests on 44 magnetic insulators of 3d metals, HSE06 missed the measured gap, mostly an edge of absorption, by 0.7 eV on average, and was usually too wide.", "The remaining notes are on the crystal's structure and ground state.", "In our tests on oxides, the gap in r²SCAN with a U missed measured ones by 0.5 eV on average, and was about as often too wide as too narrow.", "r²SCAN+U can choose the wrong magnetic order, or give one to a crystal that really has none."], "caution": "Some of these results are doubtful; see the notes after them.", "values": {"refractive_index_at_long_wavelengths": 2.39, "electronic_permittivity": 5.76, "refractive_index_at_589_nm": 2.08, "refractive_index_at_589_nm_by_polarisation": {"along a": 1.53, "nearly perpendicular to the ab plane": 2.26, "at 5° from b": 2.46}, "birefringence_at_long_wavelengths": 0.541, "birefringence_at_589_nm": 0.929, "abbe_number": null, "onset_of_direct_absorption_at_1_per_μm_eV": 1.58, "onset_above_band_gap_eV": 0.03, "onset_of_direct_absorption_at_10_per_μm_eV": 1.66, "direct_absorption_at_589_nm_per_μm": 12, "efficiency_of_an_ideal_solar_cell_0.5_μm_thick_by_direct_absorption_percent": 29.8}, "structure": {"cell": {"a": 5.82, "b": 3.249, "c": 8.389, "beta": 100.3}, "sites": [["Lu", "1a", 0, 0, 0], ["Lu", "1b", 0.4623, 0.5, 0.8685], ["Fe", "1a", 0.123, 0, 0.5658], ["Fe", "1a", 0.6607, 0, 0.5723], ["Fe", "1b", 0.3322, 0.5, 0.3062], ["Fe", "1b", 0.7997, 0.5, 0.293], ["O", "1a", 0.0861, 0, 0.313], ["O", "1a", 0.2049, 0, 0.8014], ["O", "1a", 0.5611, 0, 0.3299], ["O", "1a", 0.6895, 0, 0.7999], ["O", "1b", 0.2609, 0.5, 0.0732], ["O", "1b", 0.3939, 0.5, 0.5581], ["O", "1b", 0.7742, 0.5, 0.0631], ["O", "1b", 0.8711, 0.5, 0.539]], "relaxed_in": "r²SCAN+U (U = 2.5 eV on Fe)", "starting_structure": "a calculated one from the Open Quantum Materials Database"}, "ground_state": {"method": "r²SCAN+U", "program": "dft", "energy_above_hull_meV_per_atom": 27, "magnetic_order": "antiferromagnetic"}, "notes_on_the_results": {"notes": ["Every transition is moved up by 0.50 eV, which makes the least direct gap 1.58 eV, as in HSE06. The band gap in HSE06 is 1.55 eV, and without phonons nothing is absorbed between the two.", "The transition across r²SCAN+U's least direct gap is weak: its Kane energy 2|p|²/m is 0.04 eV, as a mean over polarisations. No transition at that point up to 3.0 eV higher has a mean Kane energy of 1 eV. But absorption is strong just above that gap, so the transition across the least direct gap doesn't describe the edge.", "Some polarisation reaches 1 per μm at 1.58 eV, and at 3.09 eV all of them do, a spread of 1.51 eV. The first polarisation lies at 8° from a and the last at 4° from c, 86° apart.", "Up to 9 eV, the mean ε₂, smoothed, has peaks of 5.7 at 1.7 eV, 3.7 at 5.5 eV and 3.7 at 6.4 eV.", "Light of 589 nm lies above the direct gap, so the index there is the real part of a complex one, which we haven't tested and which can change fast with the wavelength. The mean index rises by 0.0275 from 656 to 486 nm, for an Abbe number of 39.3, which doesn't count, since the crystal absorbs at or near those wavelengths.", "The mean indices, the absorption, its onsets and the efficiency are from n and k averaged over the three principal polarisations, whose permittivities are the eigenvalues of the complex tensor. The electronic permittivity is the mean of those eigenvalues in the static limit, and so needn't be the mean index squared. At 589 nm the three polarisations have indices of 1.53, 2.26 and 2.46, and coefficients 4πk/λ of 35, 0.10 and 0.13 per μm. The onsets that are given for single polarisations are for linear ones, which needn't be these. Where the polarisations differ much, a real film or powder can be far from their mean, depending on its grains' size and orientation. Strong transitions at lower photon energies push at least one polarisation's ε₁ near or below zero there. Local fields and those transitions' lifetimes would move and weaken that resonance, so the values at this wavelength are only rough.", "Sunlight (AM1.5G) offers 27.3 mA/cm² above the band gap of 1.55 eV, of which a film 500 nm thick on a mirror, with no reflection at its front, absorbs 25.9. With only the radiative loss of a perfect absorber with that gap, a film's efficiency would be 29.8%.", "The remaining notes are on the crystal's structure and ground state.", "Another structure of this formula, one from the Materials Project in space group P-1, lies 7 meV per atom below the crystal.", "The lowest calculated mixture of competing phases rests on the fitted energy of Fe, with which that metal's compounds are usually off by 0.1 eV for each of its atoms, and seldom by over 0.3. Alloys and other metal-rich compounds of Fe are left out in r²SCAN+U, and one of them might lower the mixture.", "In its magnetic order, a distortion shifts atoms by up to 0.02 Å, which is averaged out in the structure that is given."]}, "run_times": {"this_property": ["HSE06 single point with band energies (28 atoms, 30 k-points, bands at 6 k-points, spin-polarised): 2.9 min on 16 vCPUs (AMD EPYC).", "PBEsol+U single point, 2 runs (28 atoms, 12 k-points, spin-polarised): 28 to 36 s each on 4 vCPUs (AMD EPYC).", "PBEsol+U search for the lowest filling of the orbitals (28 atoms, 12 k-points, spin-polarised, light settings): 3.8 min on 4 vCPUs (AMD EPYC).", "HSE06 single point with band energies (28 atoms, 30 k-points, bands at 6 k-points, spin-polarised): 27 min on 16 vCPUs (AMD EPYC).", "r²SCAN+U single point with independent-particle optics, 2 runs (28 atoms, 126 k-points, spin-polarised): 3.0 min (1 k-point for the optics, 95 empty bands) and 1.8 h (133 empty bands) on 16 vCPUs (AMD EPYC).", "Together these used 38 vCPU-hours."]}}